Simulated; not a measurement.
{"property": "XPS core-level shifts at a defect", "host": "In₀.₅Ga₀.₅As, with In and Ga in alternate (001) planes (the real alloy is mostly random)", "formula": "InGaAs2", "space_group": "P-4m2", "defect": "Pd on a site of Ga", "symbol": "Pd_Ga(+1)", "charge": 1, "series": ["Core-level shifts of the host's atoms around a guest on a site of Ga in In₀.₅Ga₀.₅As, with In and Ga in alternate (001) planes (the real alloy is mostly random)"], "method": "Every value is calculated by DFT, and not measured, in the plane-wave PAW program VASP 6.6.1. The cell has 216 sites, on a lattice from r²SCAN in our DFT code, with one mean-value k-point, a cutoff of 410 eV, a finer grid for the density than usual and the PAW files As_GW, Ga_GW, In and Pd. The In that gets a hole has In_d instead, whose d shell is in the valence, both with the hole and without, but not in the relaxation or the table of atoms. The start is the lowest state of this charge in an earlier search of many sites, shapes and spins, in r²SCAN and HSE06. Its relaxation is in the meta-GGA r²SCAN, as a closed shell. That state's bonds, charges and core levels are used to choose at most three atoms, within 5.5 Å of the defect. On that structure, r²SCAN, the screened hybrid HSE06 and the GGA PBEsol give each one's binding energy as the difference of two total energies (ΔSCF), without and with a whole core hole. Its electron leaves the cell, the valence electrons relax, and the atoms and the other core electrons are held. The hole has no spin, and there is no spin–orbit coupling. Such an energy holds a constant of the PAW file, so only its shift is given, from a reference in the same supercell. Our own code aligns each cell with the perfect one by its far atoms' core levels, and takes out the potential of a charged defect's images, as Kumagai and Oba's point charges (Phys. Rev. B 89, 195205) in the crystal's calculated static permittivity. Bader charges are from critic2, with the smooth valence density summed in the whole density's basins, so they can differ from all-electron ones. The warm-ups start from neutral atoms' density, which in a charged cell draws a harmless warning from VASP's mixer (BRMIX).", "definitions": "A positive shift is to a higher binding energy. It's that between two peaks of one sample, with one Fermi level, in the limit of few defects. A defect that moves the Fermi level also moves all the peaks together, which isn't counted. A charged defect's own potential is counted, with no screening by free carriers or by a nearby defect of the other sign. The initial-state part is from the Kohn–Sham core level in the ground state, and the screening part is the rest, which is negative where the electrons screen the hole better than at the reference. The final state is the one that an SCF with a closed shell reached, and there are no satellites, widths or intensities. Few atoms lie beside a dilute defect, so a shift doesn't show that its peak could be seen. A small v is a vacancy.", "lab_check": "This method missed its lab check, whose mark was a mean miss of 25%. On 36 shifts of a host's atom with one or two known bonds changed, r²SCAN's mean miss was 0.63 eV, or 56% of the measured shifts' mean size (59% in HSE06 and 52% in PBEsol). Of the 34 that were measured at 0.3 eV or more, it gave 33 the right sign and 1 almost no shift, but it gave the smaller shift of Si–H in silicon the wrong sign. All are lines of O, C, Si, Ge or As, so no metal's line was checked, and none was measured at a lone defect in a bulk crystal. They are of the same bond at a surface, at an interface or in a film, where its strain, screening and charge differ. Our shift was too large in 13 of the 14 where our defect was charged (mostly O–H), and too small in 15 of the 22 where it was neutral. On 6 shifts between two forms of a guest, mostly in heavily doped or implanted samples, r²SCAN's mean miss was 2.55 eV (89%), with every sign right. Most of that miss is from two shifts in SiO₂ between forms of opposite charge, which it made about 2.5 times too large.", "known_error": "In our tests in r²SCAN, a cell about twice as large moved 35 shifts at 16 charged defects by a mean 0.02 eV (1.5% of their mean size) and at most 0.08, and 12 shifts at 6 neutral ones by a mean 0.04 eV (6%) and at most 0.15, at a deep defect in silicon. A cutoff of 600 eV with harder PAW files for the light elements moved 20 shifts by a mean 0.01 eV (0.7%). Like atoms' core levels in the perfect cells differ by up to 0.04 eV, and mostly by under 0.01, so a shift of under 0.1 eV means little. Searching 47 defects again, with three times the random moves, found a state that was over 0.1 eV lower at 5 of their 154 stable charges (3%), all in oxides.", "notes": ["With one k-point, atoms that should be alike beside a deep defect in silicon can differ in their places and shifts, and the most shifted of them is the one given. This host's narrow gap probably gives it the same error.", "This PAW file for As freezes the shallow 3d shell that holds the hole, which can put its shifts off, above all beside O or F. "], "lines": [{"line": "Pd 3d", "atom": "Pd1", "which": "the defect's own Pd", "neighbours_in_r²SCAN": "4 As at 2.41 to 2.47 Å", "Bader_charge_in_r²SCAN_e": -0.1, "against": "the line of Pd_Ga(-1) in the same crystal", "no_value": {"r²SCAN": "With the core hole, the far atoms feel about half of the usual charge or less, by a rough test of ours. So unless a filled defect level is only polarised, the valence band may have given the defect much of an electron, leaving a hole spread over the cell, whose energy this cell can't give."}}, {"line": "As 3d", "atom": "As4", "which": "the As whose bonds the defect changes most, or one of several such, which is on or near a site of its own, 2.5 Å from the nearest part of the defect", "neighbours_in_r²SCAN": "1 Pd at 2.47 Å, 1 Ga at 2.49 Å and 2 In at 2.64 to 2.65 Å", "Bader_charge_in_r²SCAN_e": -0.44, "against": "the line of As in the perfect crystal", "no_value": {"r²SCAN": "With the core hole, the far atoms feel about half of the usual charge or less, by a rough test of ours. So unless a filled defect level is only polarised, the valence band may have given the defect much of an electron, leaving a hole spread over the cell, whose energy this cell can't give."}}, {"line": "In 3d", "atom": "In6", "which": "of the In at and around the defect, the one with the largest initial-state shift, which is on or near a site of its own, 4.0 Å from the nearest part of the defect", "neighbours_in_r²SCAN": "4 As at 2.63 to 2.67 Å", "Bader_charge_in_r²SCAN_e": 0.69, "against": "the line of In in the perfect crystal", "note": "With the hole the far atoms feel only part of the charge that they do of a hole in the perfect crystal (69% in r²SCAN). So some charge may have fallen towards that hole, or another final state may lie close by, and this shift is less sure.", "shift_eV": {"r²SCAN": 0.11, "HSE06": 0.13, "PBEsol": 0.09}, "agreement_between_methods": "The three methods don't settle the sign, as at least one is within 0.1 eV of zero. They span 0.04 eV, or 36% of their mean size.", "parts_in_r²SCAN_eV": {"initial_state": 0.18, "screening": -0.07}, "alignment_and_images_included_in_r²SCAN_eV": 0.12, "reference_sites_in_r²SCAN": [{"neighbours": "4 As at 2.63 Å", "Bader_charge_e": 0.71}]}], "structure_in_r²SCAN": {"shape": "One Pd lies on a 4-fold site of Ga, with 4 As at 2.41 to 2.47 Å.", "largest_force_eV_per_Å": 0.02, "triplet_above_the_closed_shell_at_this_structure_and_k_point_eV": 0.24, "nearest_and_most_shifted_atoms": {"columns": "atom, x, y and z (Å from the defect's middle), Bader charge (e), and initial-state shift (eV; As 3d, Ga 2p, In 3d and Pd 3d) from its own site in the perfect crystal, or for one of the defect's own atoms from its reference. The initial-state shifts of Ga and In are rough here, with the d shell frozen, which has moved them by up to 0.6 eV, or more than their size", "rows": ["Pd1 0.000 0.000 0.000 -0.10 +1.14", "As2 0.000 -2.199 0.986 -0.48 +0.34", "As3 0.001 2.205 1.013 -0.52 +0.19", "As4 -2.015 0.004 -1.435 -0.44 +0.46", "As5 2.015 0.003 -1.436 -0.44 +0.46", "In6 -2.038 -2.072 2.704 +0.69 +0.23", "In7 2.039 -2.073 2.703 +0.69 +0.23", "In8 -2.038 2.107 2.712 +0.70 +0.18", "In9 2.040 2.107 2.712 +0.70 +0.18", "Ga10 4.155 0.005 -0.163 +0.66 +0.11", "Ga11 -4.156 0.006 -0.163 +0.66 +0.11", "In12 -2.052 -2.050 -3.093 +0.70 +0.14", "In13 2.053 -2.052 -3.094 +0.70 +0.14", "In14 2.045 2.074 -3.085 +0.70 +0.18", "In15 -2.044 2.074 -3.086 +0.70 +0.18", "Ga16 0.000 -4.309 -0.228 +0.67 -0.09"]}, "references": {"Pd_Ga(-1)": "One Pd lies on a 4-fold site of Ga, with 4 As at 2.44 to 2.47 Å."}, "primitive_cell_Å": ["4.1530 0.0000 0.0000", "0.0000 4.1530 0.0000", "0.0000 0.0000 5.9224"], "supercell_matrix": [[3, -3, 0], [3, 3, 0], [0, 0, 3]], "nearest_image_Å": 17.6}, "run_times": ["r²SCAN relaxation in VASP, with core levels and a triplet's single point, 2 runs (216 atoms): 1,349 to 3,213 s each on 16 vCPUs (AMD EPYC).", "r²SCAN relaxation of the perfect cell in VASP, with core levels (216 atoms): 1,506 s on 16 vCPUs (AMD EPYC).", "r²SCAN single point in VASP, and its Bader charges in critic2, 3 runs (216 atoms): 931 to 1,360 s each on 16 vCPUs (Intel Xeon).", "r²SCAN single points without a core hole and with each, in VASP, from a semilocal warm-up, 5 runs (216 atoms): 928 to 2,804 s each on 16 vCPUs (AMD EPYC, Intel Xeon).", "HSE06 single point without a core hole, in VASP, from a semilocal warm-up, 3 runs (216 atoms): 2,122 to 3,449 s each on 16 vCPUs (AMD EPYC).", "HSE06 single point with a core hole, in VASP, from a semilocal warm-up, 2 runs (216 atoms): 2,270 to 2,837 s each on 16 vCPUs (AMD EPYC).", "PBEsol single points without a core hole and with each, in VASP, from a semilocal warm-up, 2 runs (216 atoms): 587 to 712 s each on 16 vCPUs (AMD EPYC).", "PBEsol single point without a core hole, in VASP, from a semilocal warm-up (216 atoms): 262 s on 16 vCPUs (AMD EPYC)."]}